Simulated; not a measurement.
{"formula": "C12H19NOZn", "space_group": "P-1", "property": "Bader charges", "method": {"name": "r²SCAN+rVV10, with Bader's analysis of the density", "program": "our DFT code", "known_error": "In our tests on over 100 crystals, our DFT code's and VASP's mean charges of an element differed by 0.01 e in the median, and by about 0.3 e at most, in perchlorates, where our DFT code's match a calculation with all the electrons."}, "notes": ["Sites are numbered by element in the order of the structure's list, and are given only where an element's atoms differ by 0.05 e or more.", "A Bader charge is not an oxidation state: in a salt it's usually smaller, and in an alloy it also counts how the atoms share the space.", "Our own script averages the atoms' charges, and gives any maximum of the density on a bond between two like atoms of a non-metal or metalloid to those atoms.", "The remaining notes are on the crystal's structure and ground state.", "In a crystal of molecules, the gap in r²SCAN+rVV10 was typically 35 to 45% narrower than by G₀W₀ in our tests."], "values": {"mean_charges_e": {"N": -1.34, "H": 0.01, "Zn": 1.1, "C": 0.1, "O": -1.23}, "charges_of_unlike_sites_e": {"H1": 0.07, "H2": 0.06, "H3": 0.05, "H4": 0.06, "H5": -0.01, "H6": 0.02, "H7": 0.0, "H8": -0.03, "H9": -0.04, "H10": 0.07, "H11": 0.01, "H12": 0.0, "H13": 0.0, "H14": 0.02, "H15": 0.02, "H16": 0.02, "H17": -0.04, "H18": -0.02, "H19": -0.02, "C1": -0.03, "C2": 0.54, "C3": -0.04, "C4": -0.04, "C5": -0.02, "C6": 0.53, "C7": -0.3, "C8": -0.03, "C9": -0.03, "C10": 0.01, "C11": 0.64, "C12": -0.01}, "mean_basin_volumes_Å3": {"N": 13.6, "H": 7.0, "Zn": 13.0, "C": 9.5, "O": 13.4}}, "structure": {"cell": {"a": 8.887, "b": 8.949, "c": 9.297, "alpha": 96.12, "beta": 114.89, "gamma": 114.07}, "sites": [["N", "2i", 0.1796, 0.4323, 0.2183], ["H", "2i", 0.0086, 0.2752, 0.7471], ["H", "2i", 0.0647, 0.1524, 0.3131], ["H", "2i", 0.1127, 0.788, 0.7492], ["H", "2i", 0.1303, 0.9288, 0.1218], ["H", "2i", 0.1352, 0.0049, 0.4293], ["H", "2i", 0.1543, 0.9761, 0.883], ["H", "2i", 0.1694, 0.2489, 0.6221], ["H", "2i", 0.1752, 0.5381, 0.6559], ["H", "2i", 0.19, 0.6915, 0.5546], ["H", "2i", 0.2547, 0.5839, 0.9254], ["H", "2i", 0.2938, 0.9636, 0.5894], ["H", "2i", 0.299, 0.1925, 0.79], ["H", "2i", 0.3414, 0.0213, 0.4302], ["H", "2i", 0.3409, 0.7672, 0.3352], ["H", "2i", 0.3965, 0.4105, 0.7931], ["H", "2i", 0.4048, 0.8113, 0.1819], ["H", "2i", 0.4268, 0.8451, 0.8711], ["H", "2i", 0.4512, 0.1263, 0.2409], ["H", "2i", 0.4625, 0.2783, 0.136], ["Zn", "2i", 0.3347, 0.52, 0.4847], ["C", "2i", 0.0197, 0.7946, 0.0477], ["C", "2i", 0.042, 0.2667, 0.1221], ["C", "2i", 0.0463, 0.8443, 0.7957], ["C", "2i", 0.0579, 0.3189, 0.88], ["C", "2i", 0.1946, 0.4906, 0.9786], ["C", "2i", 0.2523, 0.5442, 0.148], ["C", "2i", 0.2719, 0.6344, 0.6264], ["C", "2i", 0.2859, 0.0448, 0.5098], ["C", "2i", 0.3124, 0.2747, 0.7121], ["C", "2i", 0.3936, 0.7281, 0.2592], ["C", "2i", 0.4035, 0.2377, 0.6163], ["C", "2i", 0.4537, 0.7753, 0.7882], ["O", "2i", 0.4152, 0.3414, 0.5132]], "relaxed_in": "r²SCAN+rVV10", "starting_structure": "a measured one from the Crystallography Open Database"}, "ground_state": {"method": "r²SCAN+rVV10", "program": "our DFT code", "energy_above_hull_meV_per_atom": 121, "magnetic_order": "none"}, "notes_on_the_results": {"notes": ["The remaining notes are on the crystal's structure and ground state.", "Its volume ends 7% smaller than in the measured structure from which it began. The calculation leaves out thermal and zero-point expansion.", "The crystal's relaxation began in space group P1 with 68 atoms in the primitive cell, and ended within 0.03 Å of the higher symmetry of space group P-1."]}, "run_times": {"this_property": ["Our DFT code, r²SCAN+rVV10 single point with Bader charges (68 atoms, 80 k-points): 52 s on 16 vCPUs (AMD EPYC)."]}}